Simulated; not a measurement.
{"formula": "Zn2(BO3)(OH)", "space_group": "P2_1", "property": "orbital make-up of the electronic states", "method": {"name": "r²SCAN, with Löwdin's projections of the states", "program": "our DFT code", "known_error": "In our tests on 61 crystals, our DFT code and VASP agreed within 0.05 eV on a centre and 1 point on a share nine times in ten, but another choice of orbitals often changes a share by 10 to 60% of itself, and typically moves a centre by 0.1 eV, or by 0.3 for an early metal's d and 0.7 for a metal's p."}, "notes": ["Our DFT code projects the states on free atoms' orbitals, made orthogonal by Löwdin's method, and our own script averages over energy, so counts and shares are approximate.", "A shell's centre is the mean energy of the middle 80% of its filled states, over all its element's atoms, and its marks are the means around their 10% and 90% points. Its count includes its share of the bonds, so a formally empty shell has one too.", "What a shell has below the lowest energy that is counted, as in the 2s bands of N, O and F, is left out, so its count can be short.", "In our tests against measurement (in arXiv:1505.05245 and arXiv:2007.11150), r²SCAN put the d states of Zn and Cd 1.6 to 3.2 eV too high.", "Energies are from the valence-band top, and states are counted down to −12 eV, or −17 for Zn 3d. A shell may have gaps between its marks, so its centre is a mean and needn't be a level. Weight in a distant band can pull a mark far out, and the centre too.", "The shares of the highest filled and the lowest empty state are means over any states that are degenerate with them. Those within 0.3 eV can differ, since a flatter band nearby can outweigh that state.", "The remaining notes are on the crystal's structure and ground state.", "The gap in r²SCAN is typically 20 to 30% too narrow, by our tests."], "caution": "Some of these results are doubtful; see the notes after them.", "values": {"filled_shells": {"Zn 3d": {"electrons_per_atom": 9.9, "centre_eV": -3.96, "lower_mark_eV": -5.4, "upper_mark_eV": -1.8}, "H 1s": {"electrons_per_atom": 0.3, "centre_eV": -5.84, "lower_mark_eV": -6.5, "upper_mark_eV": -3.1}, "B 2p": {"electrons_per_atom": 1.0, "centre_eV": -4.51, "lower_mark_eV": -6.2, "upper_mark_eV": -2.1}, "O 2p": {"electrons_per_atom": 5.2, "centre_eV": -3.1, "lower_mark_eV": -6.4, "upper_mark_eV": -0.5}}, "shares_within_0.3_eV_of_the_valence_band_top_percent": {"O 2p": 81, "Zn 3d": 17, "the rest": 2}, "shares_within_0.3_eV_of_the_conduction_band_bottom_percent": {"H 1s": 7, "O 2p": 4, "B 2p": 1, "the rest": 88}, "shares_of_the_highest_filled_state_percent": {"O 2p": 82, "Zn 3d": 16, "the rest": 2}, "shares_of_the_lowest_empty_state_percent": {"H 1s": 7, "O 2p": 2, "the rest": 90}}, "structure": {"cell": {"a": 5.668, "b": 4.922, "c": 6.808, "beta": 98.31}, "sites": [["Zn", "2a", 0.0572, 0, 0.1454], ["Zn", "2a", 0.4273, 0.5171, 0.6277], ["H", "2a", 0.0208, 0.6783, 0.5345], ["B", "2a", 0.3268, 0.5021, 0.2078], ["O", "2a", 0.0822, 0.5174, 0.6089], ["O", "2a", 0.1553, 0.6375, 0.0816], ["O", "2a", 0.3456, 0.2243, 0.1922], ["O", "2a", 0.4719, 0.6376, 0.3549]], "relaxed_in": "r²SCAN", "starting_structure": "a calculated one from the Open Quantum Materials Database"}, "ground_state": {"method": "r²SCAN", "program": "our DFT code", "energy_above_hull_meV_per_atom": 9, "magnetic_order": "none"}, "notes_on_the_results": {"notes": ["The rest of the states lies in shells that aren't named, such as most elements' outer s, or in no orbital, as between the atoms. At the conduction-band bottom it is so large that the named shells are a poor description. Most metals' empty p shells aren't projected on, so their neighbours' counts and shares take in part of that weight."]}, "run_times": {"this_property": ["Our DFT code, r²SCAN single point with density of states (16 atoms, 100 k-points, 990-point k-mesh for the density of states): 36 s on 16 vCPUs (AMD EPYC)."]}}